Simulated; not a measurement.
{"formula": "NaCuMgS2", "space_group": "P2/c", "property": "refractive index and optical absorption", "method": {"name": "r²SCAN by independent particles, moved to HSE06's gap, without excitons, local fields, phonons or spin–orbit coupling", "program": "dft", "known_error": "In our tests on 54 crystals with direct gaps over 1.2 eV, it missed the refractive index measured below the gap by 3% on average, while Abbe numbers were about a quarter too high, and absorption near the edge was often only half the measured."}, "notes": ["The onsets share the error of HSE06's gap. In our tests on 80 compounds of Cu or Ag, HSE06 missed the measured gap by 0.35 eV on average, and was usually too narrow.", "Coordinates of k are in the reciprocal axes of the conventional cell.", "The remaining notes are on the crystal's structure and ground state.", "r²SCAN puts Cu's and Ag's filled d levels too high, so such a compound's gap is typically 0.6 to 1.1 eV too narrow, and can close."], "structure": {"cell": {"a": 6.426, "b": 5.074, "c": 6.603, "beta": 100.19}, "sites": [["Na", "2e", 0, 0.3412, 0.25], ["Cu", "2b", 0.5, 0.5, 0], ["Mg", "2f", 0.5, 0.994, 0.25], ["S", "4g", 0.2574, 0.2102, 0.9607]], "relaxed_in": "r²SCAN", "starting_structure": "a calculated one from the Alexandria database"}, "values": {"refractive_index_at_long_wavelengths": 2.08, "electronic_permittivity": 4.34, "refractive_index_at_589_nm": 2.17, "refractive_index_at_589_nm_by_polarisation": {"at 5° from a": 2.13, "nearly perpendicular to the ab plane": 2.17, "along b": 2.22}, "birefringence_at_long_wavelengths": 0.064, "birefringence_at_589_nm": 0.084, "abbe_number": 17, "onset_of_direct_absorption_at_1_per_μm_eV": 3.97, "onset_above_band_gap_eV": 0.39, "onset_of_direct_absorption_at_10_per_μm_eV": 4.37, "direct_absorption_at_589_nm_per_μm": 0, "efficiency_of_an_ideal_solar_cell_0.5_μm_thick_by_direct_absorption_percent": 0.0}, "ground_state": {"method": "r²SCAN", "program": "dft", "energy_above_hull_meV_per_atom": 73, "magnetic_order": "none"}, "notes_on_the_results": {"notes": ["Every transition is moved up by 0.83 eV, which makes the least direct gap 3.77 eV, as in HSE06. The band gap in HSE06 is 3.58 eV, and without phonons nothing is absorbed between the two.", "The transition across r²SCAN's least direct gap, at a point near k = (0, 0.05, 0.02), is weak: its Kane energy 2|p|²/m is 0.03 eV, as a mean over polarisations. That is summed over the 2 transitions within about 0.03 eV of the lowest. The first transition at that point whose mean Kane energy is 1 eV or more lies 0.27 eV higher.", "Some polarisation reaches 1 per μm at 3.97 eV, and at 4.11 eV all of them do, a spread of 0.15 eV. The first polarisation lies along b and the last perpendicular to the bc plane, 90° apart.", "Up to 11 eV, the mean ε₂, smoothed by 0.1 eV, has peaks of 7.1 at 5.0 eV, 5.4 at 6.8 eV and 5.4 at 8.6 eV."]}, "run_times": {"this_property": ["HSE06 single point with band energies (10 atoms, 54 k-points, bands at 8 k-points): 17 s on 16 vCPUs (Intel Xeon).", "r²SCAN single point with independent-particle optics (10 atoms, 90 k-points, 91 bands, k·p interpolation between the k-points): 97 s on 4 vCPUs (Intel Xeon).", "r²SCAN single point with independent-particle optics (10 atoms, 90 k-points, 1 k-point for the optics, 20 empty bands): 31 s on 4 vCPUs (Intel Xeon).", "Together these used 13 vCPU-minutes."]}}